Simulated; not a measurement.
{"formula": "AsBr5Cl6", "space_group": "P-1", "property": "electric field gradients and quadrupole couplings", "method": {"name": "r²SCAN+rVV10", "program": "dft", "known_error": "In our tests on 74 crystals, 83 quadrupole couplings of various elements lay typically 10% from the measured ones, and within 25% four times in five, though small ones can be far off."}, "notes": ["The gradients are for atoms at rest. Vzz is the tensor's principal value of largest size. A coupling is the size of eQVzz/h, for the isotope's tabulated quadrupole moment Q (Stone, IAEA, INDC(NDS)-0833, 2021). A site's number counts its element's sites in the structure's order.", "The remaining notes are on the crystal's structure and ground state.", "The gap of a halide in r²SCAN+rVV10 is typically 25 to 35% too narrow, by our tests."], "caution": "Some of these results are doubtful; see the notes after them.", "values": {"sites": {"As": {"Vzz_1e21_V_per_m2": 8.54, "asymmetry": 0.22, "isotope": "75As", "quadrupole_coupling_size_MHz": 64.2, "highest_NQR_line_MHz": 32.4}, "Br1": {"Vzz_1e21_V_per_m2": 117, "asymmetry": 0.08, "isotope": "79Br", "quadrupole_coupling_size_MHz": 875, "highest_NQR_line_MHz": 438}, "Br2": {"Vzz_1e21_V_per_m2": 118, "asymmetry": 0.07, "isotope": "79Br", "quadrupole_coupling_size_MHz": 878, "highest_NQR_line_MHz": 439}, "Br3": {"Vzz_1e21_V_per_m2": -65.3, "asymmetry": 0.58, "isotope": "79Br", "quadrupole_coupling_size_MHz": 488, "highest_NQR_line_MHz": 257}, "Cl1": {"Vzz_1e21_V_per_m2": 32.4, "asymmetry": 0.08, "Vzz_axis": "towards a neighbouring As", "isotope": "35Cl", "quadrupole_coupling_size_MHz": 64.1, "highest_NQR_line_MHz": 32.1}, "Cl2": {"Vzz_1e21_V_per_m2": -20.7, "asymmetry": 0.98, "isotope": "35Cl", "quadrupole_coupling_size_MHz": 41.0, "highest_NQR_line_MHz": 23.6}, "Cl3": {"Vzz_1e21_V_per_m2": 31.3, "asymmetry": 0.02, "Vzz_axis": "towards a neighbouring As", "isotope": "35Cl", "quadrupole_coupling_size_MHz": 61.8, "highest_NQR_line_MHz": 30.9}}}, "structure": {"cell": {"a": 7.101, "b": 7.249, "c": 7.891, "alpha": 87.17, "beta": 58.1, "gamma": 85.48}, "sites": [["As", "1a", 0, 0, 0], ["Br", "1h", 0.5, 0.5, 0.5], ["Br", "2i", 0.1742, 0.3324, 0.2823], ["Br", "2i", 0.3861, 0.5911, 0.2507], ["Cl", "2i", -0.0275, 0.3006, 0.9401], ["Cl", "2i", 0.0524, 0.9408, 0.6856], ["Cl", "2i", 0.3694, 0.0085, 0.8509]], "relaxed_in": "r²SCAN+rVV10", "starting_structure": "a calculated one from the Alexandria database"}, "ground_state": {"method": "r²SCAN+rVV10", "program": "dft", "energy_above_hull_meV_per_atom": 39, "magnetic_order": "none"}, "notes_on_the_results": {"notes": ["By Löwdin's projections, Cl1's p orbital along the axis of Vzz holds 1.39 electrons, and the two across it 1.95 each on average; Cl2's p orbital along the axis of Vzz holds 1.97 electrons, and the two across it 1.62 each on average; Cl3's p orbital along the axis of Vzz holds 1.41 electrons, and the two across it 1.95 each on average. These counts move charge from anions to cations, so they compare only between sites with like neighbours, and to about 0.03 electron. In our tests such counts followed large changes of a gradient, but not always those of about 10%.", "Where the asymmetry is near 1, Vzz's sign and axis say little."]}, "run_times": {"this_property": ["r²SCAN+rVV10 single point with electric field gradients (12 atoms, 120 k-points): 14 s on 16 vCPUs (Intel Xeon).", "r²SCAN+rVV10 single point (12 atoms, 120 k-points): 13 s on 16 vCPUs (Intel Xeon).", "Together these used 7.2 vCPU-minutes."]}}